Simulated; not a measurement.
{"step": "cyclo[C(CH2O)CHCHCHCH]* → cyclo[C(CH2)CHCHCHCH]* + O*", "face": "Pt(111)", "about": "Part of a network of reactions for the thermal atomic layer deposition of Pt on itself. The slab was cut from the crystal at rev-vdW-DF2's lattice (a = 3.954 Å), and is 6.8 Å thick, with its lowest 50% of atoms held. In rev-vdW-DF2's tests of this slab with Cl, CO and an adatom, a finer k-mesh than the energies' moved an energy of adsorption by up to 0.02 eV (1.5%), a wider cell (where the site was the same) by 0.03 eV (1.7%), and more held layers by 0.04 eV (2.7%), where the percentages are of those energies' mean size.", "method": "Plane-wave PAW DFT in our DFT code. rev-vdW-DF2 made the structures and vibrations, from starts that learned potentials proposed, and r²SCAN+rVV10, optB88-vdW and RPBE are single points on those structures. optB88-vdW is close kin to rev-vdW-DF2, so their agreement shows little, and RPBE has no dispersion, so it binds large fragments too weakly. A star marks what is adsorbed. Each fragment is alone in its cell on a clean face, where a film that grows is crowded and rough. Energies are electronic, with no zero-point energy unless they say so. The slab is Pt76, with its lowest 38 atoms held, in a cell of 1.29 nm² by 25 Å, with a dipole correction. Its k-mesh is 2×2 shifted for structures and 3×3 shifted for energies, which are extrapolated from a Gaussian smearing of 0.2 eV. Each energy had a search for lower electronic states. rev-vdW-DF2's also tested for a magnet, and the other methods have spin only where it found one. Wavenumbers are with the slab held still, so by the reduced mass the stretch of a bond to one of its atoms is too low, by up to about half where that atom is much the lighter. Reactants and products are each at their lowest found, and apart, from runs that aren't among those timed here. Atoms count as bonded within 1.22 times the sum of their covalent radii plus 0.1 Å, and hollows of different stacking aren't told apart.", "search": "The learned potential PET-MAD began 18 scans and 40 guesses with the bonds half made, and refined the lowest, which it also tried at 24 other places. Another learned potential climbed from 32 copies of the lowest tops. DFT tried 3 of the lowest paths, and a lower one may exist. Moves between sites and conformers are taken to be faster than the step. One calculator jumped between all these structures, which is the likely cause of any warning on its trajectory's energy.", "known_errors": ["Against 15 barriers of small molecules on Ru, Rh, Ir and NiAl, derived from measurements (three are those of functionals that match molecular beams, one of them RPBE), the mean absolute error was 0.41 eV (46% of the mean size) in rev-vdW-DF2, 0.50 (55%) in r²SCAN+rVV10, 0.35 (39%) in optB88-vdW and 0.16 (18%) in RPBE. On average rev-vdW-DF2 put the 7 from the gas 0.56 eV (77%) too low, the 5 splittings on the surface 0.29 eV (31%) too low and the 3 recombinations 0.28 eV (22%) too high. In rev-vdW-DF2, 29 differences between them of over 0.2 eV (0.87 on average) were 58% off, and 86% had the right sign. So rev-vdW-DF2 missed our pass mark (0.2 eV and 25%, with differences under 50% off and 85% right in sign). RPBE met it. Trends between faces are barely tested. No measured case had a halogen, a precursor or a large ligand, or was on Mo or a silicide.", "A random 162 steps were searched again on PET-MAD alone, about three times as hard and from another seed. In rev-vdW-DF2 its top was over 0.1 eV lower (about 14% of a typical barrier) in 24, and that much higher in 11. Only 10 of the lower ones were converged saddles that lead to the products, and those were at most 0.5 eV lower.", "As a test of the program alone, VASP made r²SCAN+rVV10 single points on the same structures for 1099 steps of smaller fragments without spin. Its barriers differed from our DFT code's by a mean 0.004 eV (0.6% of their mean size), and by at most 0.03."], "outcome": "The top is a saddle that was converged on DFT's forces, with a negative curvature along its mode. DFT relaxations from its two sides gave the structures before and after it. Those could stop at 0.05 eV/Å, so either may be a shelf and no true minimum.", "top_above_the_reactants_eV": {"rev-vdW-DF2": 0.89, "r²SCAN+rVV10": 0.99, "optB88-vdW": 0.84, "RPBE": 0.96, "range": "0.15 eV, 16% of their mean size (0.15 eV without RPBE)"}, "reaction_energy_eV": {"rev-vdW-DF2": -0.43, "r²SCAN+rVV10": -0.59, "optB88-vdW": -0.42, "RPBE": -0.28, "range": "0.31 eV, 72% of their mean size (0.17 eV without RPBE)", "signs": "agree"}, "rates": {"about": "By transition-state theory, at kT/h over the highest in free energy of the top and the two sides, with no tunnelling, diffusion or count of equivalent paths. Where two fragments meet, a constant is per site, and is to be multiplied by both coverages. The adsorbate's atoms vibrate harmonically on a rigid slab, with imaginary modes and those under 50 cm⁻¹ raised to that, which understates the entropy of what is loosely bound.", "°C": [200, 300, 400], "forward": {"rev-vdW-DF2_zero_point_change_to_the_top_eV": -0.07, "rev-vdW-DF2_prefactor_over_the_top_at_300_°C_per_s": "1.5e+13", "log10_rate_constant_per_s": {"rev-vdW-DF2": [4.3, 5.9, 7.0], "r²SCAN+rVV10": [3.2, 5.0, 6.3], "optB88-vdW": [4.9, 6.4, 7.5], "RPBE": [3.5, 5.3, 6.5], "range": [1.7, 1.4, 1.2], "range_without_RPBE": [1.7, 1.4, 1.2]}}, "backward": {"rev-vdW-DF2_zero_point_change_to_the_top_eV": -0.02, "rev-vdW-DF2_prefactor_over_the_top_at_300_°C_per_s": "9.2e+12", "log10_rate_constant_per_s": {"rev-vdW-DF2": [-1.0, 1.5, 3.2], "r²SCAN+rVV10": [-3.7, -0.8, 1.3], "optB88-vdW": [-0.2, 2.1, 3.8], "RPBE": [-0.1, 2.2, 3.9], "range": [3.6, 3.0, 2.6], "range_without_RPBE": [3.5, 2.9, 2.5]}}}, "in_rev-vdW-DF2": {"apart": {"cyclo[C(CH2O)CHCHCHCH]*": "O to 1 Pt; C to 1 Pt (×5)", "cyclo[C(CH2)CHCHCHCH]*": "C to 1 Pt (×5)", "O*": "O to 3 Pt"}, "along_the_path": {"before": {"eV_against_the_top_on_the_structures_mesh": -0.68, "parting_O1–C2_Å": 1.43, "bonded": "O to 2 Pt; C to 1 Pt (×5)"}, "top": {"eV_against_the_top_on_the_structures_mesh": 0.0, "parting_O1–C2_Å": 1.91, "bonded": "O to 3 Pt; C to 1 Pt (×4)"}, "after": {"eV_against_the_top_on_the_structures_mesh": -0.38, "parting_O1–C2_Å": 2.79, "bonded": "O to 3 Pt; C to 1 Pt (×4)"}}, "at_the_top": {"bonds_to_the_slab_Å": {"O1–Pt(s)": [2.08, 2.11, 2.32], "C6–Pt(s)": [2.29], "C8–Pt(s)": [2.19], "C10–Pt(s)": [2.12], "C12–Pt(s)": [2.15]}, "own_bonds_Å": {"C2–C5": 1.41, "C5–C6": 1.45, "C6–C8": 1.43, "C8–C10": 1.49, "C5–C12": 1.46, "C10–C12": 1.51}, "bader_charge_e": -0.38, "bader_charges_e": {"O1": -0.71, "C2": 0.12, "C5": -0.01, "C6": -0.05, "C8": -0.05, "C10": -0.04, "C12": -0.06}, "work_function_eV": {"clean": 5.95, "with_it": 4.86}, "d_band_centre_of_the_bonded_atoms_when_clean_eV": -2.18, "largest_move_of_a_slab_atom_Å": 0.22, "wavenumbers_cm-1": "432i 117 130 168 192 297 325 344 374 389 424 595 622 656 757 819 835 858 876 905 915 917 953 987 1015 1038 1186 1207 1260 1284 1329 1393 1460 3000 3048 3051 3085 3107 3139", "structure_Å": "O1 0.00 0.00 1.31; C2 0.38 -1.03 2.87; H3 1.24 -0.42 3.17; H4 -0.57 -0.78 3.34; C5 0.60 -2.36 2.49; C6 -0.42 -3.39 2.37; H7 -1.45 -3.25 2.71; C8 0.21 -4.66 2.19; H9 -0.22 -5.61 2.51; C10 1.69 -4.47 2.08; H11 2.33 -5.09 2.72; C12 1.88 -2.97 2.14; H13 2.81 -2.58 2.56; Pt(s) -0.83 -1.34 -0.09; Pt(s) -1.14 1.56 0.02; Pt(s) 1.60 0.38 0.02; Pt(s) -0.51 -4.11 0.20; Pt(s) 2.15 -5.17 0.14; Pt(s) 1.89 -2.41 0.06"}}, "run_times": ["a search for a fragment's poses with the learned potential PET-MAD (89 atoms): 813 s on 16 vCPUs (Intel Xeon).", "a search for a step's saddles with the learned potential PET-MAD (89 atoms): 1,589 s on 16 vCPUs (AMD EPYC).", "rev-vdW-DF2 search for a saddle and its ends in our DFT code, with the learned potential PET-MAD choosing the steps, 2 runs (89 atoms): 523 to 659 s each on 16 vCPUs (AMD EPYC).", "rev-vdW-DF2 relaxation of a slab in our DFT code (76 atoms): 85 s on 16 vCPUs (Intel Xeon).", "rev-vdW-DF2 single point on a slab in our DFT code, with a search for lower electronic states, 3 runs (76 to 89 atoms): 26 to 1,881 s each on 16 vCPUs (AMD EPYC, Intel Xeon).", "r²SCAN+rVV10 single point on a slab in our DFT code, with a search for lower electronic states, 2 runs (76 to 89 atoms): 201 to 263 s each on 16 vCPUs (AMD EPYC).", "optB88-vdW single point on a slab in our DFT code, with a search for lower electronic states, 2 runs (76 to 89 atoms): 106 to 107 s each on 16 vCPUs (AMD EPYC).", "RPBE single point on a slab in our DFT code, with a search for lower electronic states, 2 runs (76 to 89 atoms): 88 to 147 s each on 16 vCPUs (Intel Xeon).", "searches for saddles and their ends with a learned potential, and not DFT (89 atoms): 14 s on one shared H100.", "rev-vdW-DF2 force constants of an adsorbate by finite differences in our DFT code, 3 runs (89 atoms): 605 to 2,130 s each on 16 vCPUs (AMD EPYC, Intel Xeon)."]}